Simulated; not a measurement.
{"material": "amorphous SiO₂/largely crystalline HfO₂ with an oxide layer of Na", "family": "dipole layers between amorphous silica and largely crystalline hafnia", "design": {"dopant": "Na", "codopant": null, "share": 50}, "added_cations_1e14_per_cm2": {"Na": 7.26}, "method": "Learned potentials made this structure. NEP89 quenched the two films, and PET-MAD relaxed them, and then, with every mass set to 25 u, melted the middle of the stack at 5000 K, held it at 3200 K for 4.5 ps, cooled it to 1400 K in 9 ps and then to 100 K, and relaxed it. r²SCAN at 500 eV (PAW, Γ point, dipole correction) then relaxed it for up to 12 steps, towards 0.12 eV/Å. Atoms tagged 0 stayed where the potentials put them, and those tagged 2 moved as one body. The undoped stacks' and crystalline oxides' values were calculated beforehand in the DFT code, with the same PAW files. A threshold shift is the vacuum step of a blank, which is the same stack with a layer of HfO₂, less this stack's.", "check_against_measurements": "This method missed its check: for six elements, differences between mean shifts were 0.32 V off, where 0.25 was allowed and predicting no change gives 0.44. That supports a large change's direction, and not its size. The other quantities are unchecked. No measured shift was compared for Na.", "limits": "There is no silicon channel, gate metal or fixed charge, and the layer was put at the interface by hand. The potentials have no explicit long-range electrostatics. PET-MAD's energies favour large dipoles more than r²SCAN's do, so it probably exaggerates differences between layers. The slab's free faces can set its gap. The melt's height is fixed by an assumed volume for each oxide, which the added thickness mostly repeats.", "note": "This is one small glass. Its step scatters from glass to glass by 0.6 to 1.2 V, depending on the layer, so only the mean of many is a prediction. A state's shares are as the DFT code divides it among the atoms, and another division would give other shares.", "zero_of_the_shifts": "The blank only adds HfO₂ to HfO₂, which should shift nothing, yet its vacuum step lies 0.26 ± 0.05 V from that of the stack with no layer, for an unknown cause. So the zero of these shifts is unsure by about that much, and those from the blank were mostly more negative than the measured ones.", "threshold_shift_of_all_cells_V": {"mean": -1.595, "standard_error": 0.097, "cells": 127, "mean_from_the_stack_with_no_layer": -1.33}, "r2SCAN": {"vacuum_step_hafnia_less_silica_eV": -0.907, "slab_gap_eV": 3.841, "highest_filled_state_shares": {"O": 0.93, "Si": 0.06, "Hf": 0.0, "Na": 0.01}, "lowest_empty_state_shares": {"O": 0.39, "Si": 0.0, "Hf": 0.61, "Na": 0.0}, "threshold_shift_V": -0.686, "largest_force_left_eV_per_angstrom": 0.076, "dopants": {"Na": {"effective_coordination_number": 4.17, "oxygen_bond_angstrom": 2.356, "share_of_its_oxygens_on_Si": 0.63, "share_of_its_oxygens_on_Hf": 0.56}}, "Si_O_Si_bridges": 43, "oxygens_on_one_Si": 10, "O_O_bonds": 0}, "structure_from_the_learned_potentials": {"cell_angstrom": [10.5, 10.5, 28.0], "elements": "O O O Si O Si O Si O O O Si Si O Si O Si O O Si O O O Si Si O O O Si Si O Si O Si O Si O Si O Si O O Si O Si O O O O Si O O O O O O O O O O Si O Si O Si O O O O O Si O O O O O Hf O Hf Hf Hf Hf O O O O Hf O O Hf O O Hf O O Hf O O Hf O O O Hf O O O O Hf O Hf Hf O O O Hf O Hf O Hf O Hf O O Hf O O O O O O O O O O Hf Hf O Hf O Hf O O Hf O Na O Na Na O Na Na Na Na O Na O", "tags": "000101100101110000010110110111000110101010011011010010101100001101010001111121112211212122222212221121112121221222111212111222212112112122122112111111111111", "positions_angstrom": [[5.747, 2.725, 7.676], [1.735, 3.892, 5.707], [0.318, 4.396, 7.854], [6.54, 2.684, 9.104], [6.294, 5.914, 7.536], [5.395, 2.341, 11.798], [1.923, 3.67, 9.946], [0.259, 4.372, 6.226], [9.318, 0.576, 5.445], [8.873, 4.363, 12.44], [5.131, 6.697, 5.44], [9.764, 8.162, 11.009], [1.008, 4.751, 9.298], [1.228, 3.04, 14.171], [8.843, 1.992, 6.106], [10.344, 5.91, 5.823], [7.461, 5.685, 8.638], [9.013, 8.357, 6.085], [1.593, 8.544, 7.809], [6.938, 8.153, 10.405], [6.5, 4.325, 5.485], [5.794, 8.926, 9.576], [10.274, 9.385, 11.902], [5.953, 2.95, 6.087], [1.794, 7.717, 9.187], [6.645, 8.662, 11.947], [3.918, 0.04, 8.672], [10.272, 5.054, 10.382], [10.01, 5.399, 11.956], [4.303, 8.982, 8.99], [9.634, 3.344, 5.616], [9.035, 6.769, 6.287], [1.346, 0.962, 8.478], [0.9, 4.608, 14.44], [5.564, 0.68, 11.911], [6.416, 5.857, 5.906], [0.46, 7.847, 10.024], [2.049, 9.017, 6.327], [7.406, 1.501, 9.557], [10.226, 0.905, 8.509], [6.974, 6.551, 9.972], [4.352, 7.884, 7.779], [3.193, 3.701, 6.435], [1.946, 6.111, 9.026], [7.767, 3.716, 13.5], [0.735, 9.336, 5.469], [3.111, 8.354, 9.931], [6.744, 2.972, 12.467], [9.304, 1.963, 7.675], [6.758, 10.226, 12.494], [8.743, 6.346, 7.86], [9.842, 10.011, 7.782], [0.817, 5.278, 12.918], [4.4, 3.028, 5.522], [8.472, 8.598, 10.139], [3.531, 5.275, 6.916], [5.357, 2.967, 10.254], [4.065, 2.697, 12.581], [7.236, 1.981, 5.77], [2.794, 10.474, 6.434], [9.833, 9.723, 6.182], [7.792, 6.409, 5.332], [9.738, 0.39, 11.67], [8.177, 0.382, 12.073], [3.943, 6.858, 6.542], [9.978, 0.951, 10.142], [7.516, 4.09, 8.955], [9.441, 6.919, 12.008], [2.828, 7.73, 5.729], [3.059, 2.506, 7.557], [2.815, 0.906, 7.787], [6.647, 10.234, 14.121], [2.276, 8.316, 18.971], [5.839, 2.674, 18.899], [0.305, 5.139, 17.902], [1.719, 0.068, 15.061], [0.538, 5.746, 22.238], [3.958, 3.58, 16.812], [9.344, 4.149, 16.93], [0.443, 1.679, 18.578], [2.289, 8.41, 21.133], [7.537, 5.746, 22.238], [3.739, 8.107, 16.693], [5.472, 1.977, 15.399], [7.539, 6.999, 20.654], [0.866, 10.446, 17.786], [9.287, 8.41, 21.136], [3.614, 0.344, 17.214], [7.536, 4.275, 20.85], [5.784, 3.159, 21.14], [0.537, 9.525, 20.85], [9.286, 4.598, 22.665], [7.539, 0.494, 22.244], [7.535, 1.748, 20.662], [7.85, 2.764, 16.821], [0.538, 0.493, 22.244], [5.792, 9.847, 22.665], [2.287, 4.596, 22.667], [0.262, 1.38, 14.742], [2.056, 2.877, 18.892], [7.54, 9.527, 20.847], [5.786, 8.382, 19.023], [7.351, 7.107, 18.441], [8.159, 5.617, 17.366], [5.782, 1.791, 22.616], [7.807, 8.332, 16.88], [2.286, 7.039, 22.605], [0.761, 6.983, 18.536], [5.787, 7.041, 22.608], [4.036, 5.746, 22.236], [4.799, 1.858, 17.313], [4.034, 4.273, 20.848], [9.285, 9.845, 22.668], [9.289, 1.789, 22.616], [2.269, 9.484, 16.72], [9.39, 7.983, 18.958], [9.464, 9.411, 17.306], [2.285, 1.786, 22.618], [7.33, 1.223, 15.379], [5.785, 4.6, 22.662], [4.133, 7.232, 18.456], [5.662, 6.074, 18.002], [9.102, 0.367, 18.659], [2.285, 3.156, 21.143], [0.537, 6.998, 20.652], [4.038, 6.999, 20.652], [2.29, 9.844, 22.663], [8.546, 2.465, 14.282], [9.29, 7.039, 22.61], [6.608, 0.581, 17.262], [0.523, 8.103, 16.833], [0.537, 1.746, 20.661], [2.064, 5.105, 15.426], [2.624, 5.834, 18.375], [9.285, 3.158, 21.141], [2.172, 4.23, 17.32], [4.034, 1.747, 20.66], [5.79, 8.41, 21.133], [9.248, 0.253, 15.713], [4.04, 0.493, 22.243], [4.042, 9.526, 20.849], [9.315, 2.996, 18.951], [7.628, 1.753, 18.591], [0.537, 4.273, 20.85], [4.339, 3.97, 14.438], [0.085, 1.262, 12.71], [3.908, 4.489, 9.451], [5.718, 9.165, 16.455], [0.439, 2.616, 16.7], [1.912, 2.736, 11.92], [6.203, 4.514, 16.604], [8.242, 6.593, 15.091], [3.913, 0.87, 13.987], [9.948, 4.865, 15.139], [8.868, 2.993, 10.491], [7.032, 4.729, 14.468]]}, "structure_after_r2SCAN": {"cell_angstrom": [10.5, 10.5, 28.0], "elements": "O O O Si O Si O Si O O O Si Si O Si O Si O O Si O O O Si Si O O O Si Si O Si O Si O Si O Si O Si O O Si O Si O O O O Si O O O O O O O O O O Si O Si O Si O O O O O Si O O O O O Hf O Hf Hf Hf Hf O O O O Hf O O Hf O O Hf O O Hf O O Hf O O O Hf O O O O Hf O Hf Hf O O O Hf O Hf O Hf O Hf O O Hf O O O O O O O O O O Hf Hf O Hf O Hf O O Hf O Na O Na Na O Na Na Na Na O Na O", "tags": "000101100101110000010110110111000110101010011011010010101100001101010001111121112211212122222212221121112121221222111212111222212112112122122112111111111111", "positions_angstrom": [[5.747, 2.725, 7.676], [1.735, 3.892, 5.707], [0.318, 4.396, 7.854], [6.535, 2.695, 9.098], [6.294, 5.914, 7.536], [5.387, 2.431, 11.75], [1.905, 3.72, 9.928], [0.259, 4.372, 6.226], [9.318, 0.576, 5.445], [8.891, 4.466, 12.272], [5.131, 6.697, 5.44], [9.756, 8.269, 10.979], [1.008, 4.806, 9.269], [1.258, 3.279, 13.973], [8.843, 1.992, 6.106], [10.344, 5.91, 5.823], [7.461, 5.685, 8.638], [9.013, 8.357, 6.085], [1.593, 8.544, 7.809], [6.973, 8.21, 10.374], [6.5, 4.325, 5.485], [5.814, 8.949, 9.539], [10.23, 9.464, 11.928], [5.953, 2.95, 6.087], [1.811, 7.754, 9.201], [6.688, 8.762, 11.907], [3.918, 0.04, 8.672], [10.244, 5.19, 10.261], [10.001, 5.535, 11.829], [4.318, 8.989, 8.98], [9.634, 3.344, 5.616], [9.035, 6.769, 6.287], [1.346, 0.962, 8.478], [0.958, 4.848, 14.238], [5.568, 0.774, 11.866], [6.416, 5.857, 5.906], [0.505, 7.943, 10.068], [2.049, 9.017, 6.327], [7.398, 1.51, 9.548], [10.226, 0.905, 8.509], [7.007, 6.598, 9.958], [4.352, 7.884, 7.779], [3.193, 3.701, 6.435], [1.951, 6.157, 9.006], [7.769, 3.911, 13.352], [0.735, 9.336, 5.469], [3.139, 8.368, 9.937], [6.727, 3.116, 12.372], [9.304, 1.963, 7.675], [6.767, 10.332, 12.457], [8.743, 6.346, 7.86], [9.842, 10.011, 7.782], [0.856, 5.498, 12.716], [4.4, 3.028, 5.522], [8.49, 8.691, 10.064], [3.531, 5.275, 6.916], [5.333, 3.008, 10.197], [4.056, 2.804, 12.513], [7.236, 1.981, 5.77], [2.794, 10.474, 6.434], [9.833, 9.723, 6.182], [7.792, 6.409, 5.332], [9.738, 0.478, 11.67], [8.178, 0.51, 12.052], [3.943, 6.858, 6.542], [9.975, 0.972, 10.123], [7.516, 4.09, 8.955], [9.36, 7.022, 11.935], [2.828, 7.73, 5.729], [3.059, 2.506, 7.557], [2.815, 0.906, 7.787], [6.66, 10.382, 14.078], [2.38, 8.676, 18.738], [5.951, 3.058, 18.698], [0.401, 5.482, 17.672], [1.818, 0.35, 14.913], [0.646, 6.122, 22.022], [4.054, 3.9, 16.621], [9.419, 4.47, 16.744], [0.533, 2.018, 18.383], [2.397, 8.787, 20.918], [7.645, 6.123, 22.022], [3.861, 8.448, 16.483], [5.53, 2.229, 15.242], [7.646, 7.375, 20.439], [0.944, 10.783, 17.601], [9.395, 8.786, 20.921], [3.658, 0.69, 17.094], [7.643, 4.651, 20.635], [5.892, 3.535, 20.925], [0.644, 9.902, 20.635], [9.394, 4.975, 22.45], [7.646, 0.871, 22.028], [7.643, 2.124, 20.447], [7.944, 3.053, 16.612], [0.645, 0.87, 22.029], [5.9, 10.224, 22.45], [2.395, 4.973, 22.452], [0.341, 1.634, 14.652], [2.149, 3.231, 18.682], [7.648, 9.904, 20.631], [5.897, 8.73, 18.806], [7.452, 7.44, 18.232], [8.235, 5.933, 17.164], [5.89, 2.167, 22.401], [7.908, 8.649, 16.679], [2.393, 7.415, 22.39], [0.869, 7.306, 18.333], [5.895, 7.418, 22.392], [4.144, 6.123, 22.021], [4.871, 2.178, 17.172], [4.142, 4.65, 20.632], [9.393, 10.222, 22.453], [9.397, 2.165, 22.401], [2.365, 9.785, 16.584], [9.488, 8.322, 18.762], [9.563, 9.725, 17.143], [2.392, 2.163, 22.403], [7.378, 1.472, 15.237], [5.892, 4.977, 22.447], [4.248, 7.578, 18.248], [5.755, 6.419, 17.784], [9.202, 0.716, 18.465], [2.393, 3.532, 20.927], [0.645, 7.374, 20.437], [4.145, 7.375, 20.437], [2.398, 10.221, 22.448], [8.568, 2.692, 14.127], [9.397, 7.416, 22.394], [6.665, 0.895, 17.133], [0.622, 8.428, 16.648], [0.645, 2.123, 20.445], [2.14, 5.357, 15.196], [2.727, 6.189, 18.145], [9.393, 3.535, 20.926], [2.274, 4.566, 17.123], [4.142, 2.124, 20.445], [5.898, 8.787, 20.918], [9.307, 0.527, 15.547], [4.147, 0.87, 22.028], [4.15, 9.903, 20.634], [9.409, 3.354, 18.739], [7.72, 2.092, 18.397], [0.645, 4.65, 20.635], [4.373, 4.188, 14.274], [0.107, 1.393, 12.638], [3.887, 4.569, 9.509], [5.83, 9.463, 16.231], [0.513, 2.93, 16.508], [1.937, 2.726, 11.834], [6.27, 4.817, 16.423], [8.286, 6.88, 14.855], [3.946, 1.03, 13.95], [10.009, 5.132, 14.932], [8.91, 3.029, 10.434], [7.064, 4.993, 14.262]]}, "run_times": ["melt and quench of 2 cells with the learned potential PET-MAD, 64 runs (156 atoms): 2,113 to 5,849 s each on 4 vCPUs (AMD EPYC, Intel Xeon).", "r²SCAN relaxation, 127 runs (156 atoms): 108 to 734 s each on 16 vCPUs (AMD EPYC, Intel Xeon).", "HSE06 single point, 4 runs (156 atoms): 373 to 751 s each on 16 vCPUs (AMD EPYC, Intel Xeon)."]}